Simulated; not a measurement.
{"formula": "Sc8PdAg2", "space_group": "C2/m", "property": "magnetic moments under pressure", "method": {"name": "r²SCAN, from cells of slightly less and more volume with the shape and atoms relaxed, at 0 K", "program": "dft", "known_error": "In our tests of r²SCAN on three strongly magnetic metals, the net moment's fall with pressure was within 12% of the measured one in two of them, but three times too small in YFe₂, and in 29 crystals whose d ln m/d ln V was 1 or more, another meta-GGA found no magnetic order in half, and typically differed by a factor of two in the rest."}, "caution": "The crystal's structure or ground state is in some doubt; see the notes after the results.", "structure": {"cell": {"a": 16.125, "b": 4.875, "c": 6.452, "beta": 108.73}, "sites": [["Sc", "4i", 0.0927, 0, 0.444], ["Sc", "4i", 0.1634, 0, 0.9649], ["Sc", "4i", 0.3042, 0, 0.7031], ["Sc", "4i", 0.4746, 0, 0.2208], ["Pd", "2a", 0, 0, 0], ["Ag", "4i", 0.3175, 0, 0.2954]], "relaxed_in": "r²SCAN", "starting_structure": "a calculated one from the Alexandria database"}, "values": {"log_moment_slope_with_log_volume": 0.3, "hydrostatic_bulk_modulus_GPa": 73.8}, "ground_state": {"method": "r²SCAN", "program": "dft", "energy_above_hull_meV_per_atom": 58, "magnetic_order": "antiferromagnetic", "kind_of_order_is_decided_in_this_method": false}, "notes_on_the_results": {"notes": ["With 2% less and more volume (steps of 0.02 in ln V), and the shape and atoms relaxed, in the same magnetic order, the pressure changes by +1.54 and −1.42 GPa, which is a bulk modulus of 73.8 GPa. Each 1% of volume changes a by 0.37%, b by 0.34% and c by 0.27%, and the angles too.", "The integral of the spin density's size, which is 0.17 μB per atom, changes by −0.65% when squeezed and by +0.54% when stretched, so d ln m/d ln V is 0.30.", "The remaining notes are on the crystal's structure and ground state.", "The magnetic order is undecided, since the lowest states are too close to rank with confidence. DFT often gives a metal weak moments that the real one lacks, so this one's may not be real."]}, "run_times": {"this_property": ["r²SCAN relaxation in a fixed cell, 7 runs (22 atoms, 168 k-points, spin-polarised): from 86 s (2 steps) to 3.3 min (4 steps) on 16 vCPUs, summing to 15 min."]}}